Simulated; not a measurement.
{"formula": "BiCoSe", "space_group": "P2_13", "property": "point defect", "of": {"defect": "Cl on Se's site"}, "method": {"name": "HSE06 supercell at one k-point, with the atoms held where r²SCAN left them after a search in PBEsol, and corrected for its size", "program": "VASP 6.6.1, with our DFT code for the band gap and the permittivities, and pydefect 0.10.1 for the correction"}, "notes": ["HSE06 may make the gap of a non-magnetic compound of Co far too wide, as it does pyrite's by over 1 eV, so levels may lie nearer one edge or both than is given.", "The remaining notes are on the crystal's structure and ground state.", "Without spin–orbit coupling, the gap in r²SCAN of a compound of Pb, Bi or Po can be far wider than the real one, as it is in PbTe and Bi₂Te₃.", "With spin–orbit coupling a gap in r²SCAN is usually too narrow, so it needn't be nearer the real one than the gap without.", "r²SCAN puts the magnetic metals Cr, Fe and Co too low in energy beside many of their compounds, so this crystal's energy above the hull may be too high."], "caution": "Some of these results are doubtful; see the notes after them.", "structure": {"cell": {"a": 6.133}, "sites": [["Bi", "4a", 0.3658, 0.3658, 0.3658], ["Co", "4a", 0.0172, 0.0172, 0.0172], ["Se", "4a", 0.6257, 0.6257, 0.6257]], "relaxed_in": "r²SCAN", "starting_structure": "a calculated one from the Alexandria database"}, "values": {"host_band_gap_eV": 0.82, "stable_charges": null, "transition_levels": null}, "ground_state": {"method": "r²SCAN", "program": "our DFT code", "energy_above_hull_meV_per_atom": 115, "magnetic_order": "none"}, "notes_on_the_results": {"notes": ["Charges from +1 to −1 were calculated, in a supercell of 48 atoms whose images lie 10.6 Å apart. There, at one mean-value k-point, away from Γ, VASP relaxed ten defect structures with PBEsol, and then, with r²SCAN, the best at each charge that the defect held. A relaxation stops, often at its first step in the second functional, once it is predicted to gain under 4 meV more in the first or 8 meV in the second, and that gain is counted. One that runs out of steps may have up to 50 meV left. The size correction (after Kumagai and Oba) uses a static permittivity of 35, from our DFT code's perturbation theory with r²SCAN. That functional gives this crystal a direct gap of only 0.54 eV, so the permittivity is a rough one, from a coarse k-mesh that avoids the points of high symmetry.", "VASP then ran HSE06 on two of the defect's structures and on the perfect cell, with the atoms held. Those are the states that were stable in r²SCAN or might become so, and the hybrid hasn't tested any other charge. The valence-band top is the perfect cell's highest level, moved by r²SCAN's step from its k-point to the true top, and the gap of 0.8 eV is HSE06's by our DFT code. These values leave out spin–orbit coupling, which narrows the ground state's gap by 0.11 eV.", "The defect seems to be neutral at every Fermi level, with no level found in the gap. No positive state was found to be stable in the gap. No negative state was found to be stable in the gap.", "Counting from the valence-band top, the study from r²SCAN's energies, in the same gap, has (+1/0) shallow, about 0.035 eV from the conduction-band bottom by a hydrogen-like model.", "At a charge of 0, with one unpaired electron, it has 3 Co at 2.46 to 2.53 Å and 1 Bi at 2.89 Å, where Se had 3 Co at 2.45 Å and 1 Bi at 2.76 Å.", "At a charge of 0 the host's own atoms have taken moments in the hybrid, which the runs without spin lack. That can make it far too stable, so these levels and energies can't be trusted. At a charge of −1 the extra electrons spread widely from each of the search's usual starting structures that settled in PBEsol, whose conduction band lies too low. So four distorted starting structures were relaxed again at a k-point where that band lies 0.12 eV higher. None gave a settled structure with those electrons localised in the gap. A DX centre isn't ruled out.", "In our runs such a defect very seldom keeps an odd electron at every Fermi level, so another stable charge and its level may well have been missed. Only the nearest neighbours are listed, so longer bonds may be left out.", "The remaining notes are on the crystal's structure and ground state.", "Learned potentials relaxed some other structures of this formula and put them higher, and DFT didn't calculate them, so one may still be lower."], "on_the_method": {"known_error": "Twenty donors' levels were 0.13 eV from measured ones on average, but the eight deeper than 0.1 eV were 0.3 off and the worst 1.2."}}, "run_times": {"this_property": ["Our DFT code, HSE06 single point with band energies (12 atoms, 54 k-points, bands at 3 k-points): 2.3 min on 16 vCPUs (Intel Xeon).", "Our DFT code, HSE06 single point (12 atoms, 54 k-points): 58 s on 16 vCPUs (Intel Xeon).", "Our DFT code, r²SCAN single point with band energies (12 atoms, 5×5×5 k-mesh, bands at 4 k-points): 24 s on 4 vCPUs (Intel Xeon).", "Our DFT code, r²SCAN DFPT permittivity and Born charges with their ground state (12 atoms, 32 k-points): 28 min on 4 vCPUs (Intel Xeon).", "Our DFT code, r²SCAN DFPT Γ-point phonons with their ground state (12 atoms, 32 k-points): 23 min on 16 vCPUs (Intel Xeon).", "pydefect, finite-size charge corrections, 10 runs: 2 to 3 s each on 4 vCPUs (AMD EPYC), summing to 22 s.", "Its runs, timed or not, include those on the perfect crystal, and the semilocal search for the defect's structures."]}}